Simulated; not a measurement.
{"formula": "CaSi(BO3)2", "space_group": "R-3", "property": "dielectric response", "method": {"name": "r²SCAN perturbation theory, at 0 K", "program": "dft", "known_error": "In our tests against measurements, in r²SCAN, electronic permittivities of main-group and closed-shell compounds were typically 4% too high (65 crystals), and static ones under 20 were 4% off (85, mostly measured at room temperature)."}, "notes": ["The indices and the reflectance, at normal incidence, hold well below the gap and above the vibrations, and the polarisability is by Clausius and Mossotti's relation. A single permittivity is a mean over directions, and the single index and the reflectance follow from the mean electronic permittivity. The principal indices are listed lowest first, and the birefringence is their spread.", "Tensors have x along a and y in the plane of a and b, and a Born tensor is that of the atom at its site's listed position, with a row for each direction of the field.", "The listed frequencies are harmonic, at Γ and transverse, with each degenerate set given once. Stability away from Γ wasn't calculated.", "The remaining notes are on the crystal's structure and ground state.", "The gap in r²SCAN is typically 20 to 30% too narrow, by our tests."], "values": {"static_permittivity": 8.42, "electronic_permittivity": 2.97, "ionic_permittivity": 5.45, "refractive_index": 1.72, "principal_refractive_indices": [1.663, 1.752, 1.752], "birefringence": 0.088, "reflectance_below_the_gap": 0.07, "electronic_polarisability_Å3_per_formula_unit": 8.91, "static_permittivity_tensor": [[8.97, 0, 0], [0, 8.97, 0], [0, 0, 7.34]], "electronic_permittivity_tensor": [[3.07, 0, 0], [0, 3.07, 0], [0, 0, 2.77]], "born_charges_e": [{"site": "Ca", "mean": 2.52, "tensor": [[2.39, 0.07, 0], [-0.07, 2.39, 0], [0, 0, 2.79]]}, {"site": "Si", "mean": 4.0, "tensor": [[4.26, -0.31, 0], [0.31, 4.26, 0], [0, 0, 3.48]]}, {"site": "B", "mean": 2.2, "tensor": [[2.81, 0.08, 0], [-0.08, 2.81, 0], [0, 0, 0.96]]}, {"site": "O", "mean": -1.82, "tensor": [[-2.1, -0.47, -0.3], [-0.5, -1.99, 0.09], [-0.26, 0.05, -1.37]]}], "infrared_active_frequencies_cm-1": [195, 240, 364, 412, 533, 542, 712, 753, 1012, 1266], "permittivity_that_each_adds": [1.69, 1.09, 0.04, 0.05, 1.65, 0.1, 0.05, 0.27, 0.01, 0.5], "other_optical_frequencies_cm-1": [241, 358, 441, 484, 684, 763, 1015, 1261], "highest_polar_longitudinal_frequency_cm-1": 1439}, "structure": {"cell": {"a": 4.616, "c": 15.314}, "sites": [["Ca", "3a", 0, 0, 0], ["Si", "3b", 0, 0, 0.5], ["B", "6c", 0, 0, 0.2307], ["O", "18f", 0.0102, 0.4048, 0.9016]], "relaxed_in": "r²SCAN", "starting_structure": "a calculated one from the Open Quantum Materials Database"}, "ground_state": {"method": "r²SCAN", "program": "dft", "energy_above_hull_meV_per_atom": 68, "magnetic_order": "none"}, "notes_on_the_results": {"notes": ["Of the 5.45 that the ions add to the mean permittivity, 1.69 comes from the vibration at 195 cm⁻¹ (kinetic energy 73% Ca and 22% O), 1.65 from that at 533 cm⁻¹ (70% Si and 28% O) and 1.09 from that at 240 cm⁻¹ (66% Ca and 33% O). The polar vibrations' mean frequency, weighted by what each adds and taken over inverse squares, is 277 cm⁻¹.", "The lowest optical vibration's kinetic energy is 73% Ca and 22% O, and the highest one's 73% B and 26% O.", "The structure's symmetry forbids piezoelectricity."]}, "run_times": {"this_property": ["r²SCAN DFPT Γ-point phonons, permittivity and Born charges with their ground state (10 atoms, 100 k-points, further k-points of its own for the field's response): 13 s on 16 vCPUs (AMD EPYC)."]}}